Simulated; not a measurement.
{"formula": "La4Pd5Au2", "space_group": "P2/m", "property": "Mössbauer parameters", "of": {"nucleus": "197Au"}, "method": {"name": "r²SCAN", "program": "dft", "known_error": "Those of linear gold(I) were 11 to 38% too small, and those of square-planar gold(III) up to 1.9 mm/s off, most of all where the measured one is near zero."}, "notes": ["Spin–orbit coupling is left out, which can move the gradients at and beside Au. In our tests it moved some heavy elements' by next to nothing, and Bi's in Bi₂Se₃ by over half.", "The line was fitted to shifts from −1.47 to +2.45 mm/s, so one outside that range may be further off."], "structure": {"cell": {"a": 7.367, "b": 4.057, "c": 8.574, "beta": 91.46}, "sites": [["La", "2m", 0.2437, 0, 0.6207], ["La", "2m", 0.2533, 0, 0.1153], ["Pd", "1b", 0, 0.5, 0], ["Pd", "2n", 0.0245, 0.5, 0.3271], ["Pd", "2n", 0.3506, 0.5, 0.8786], ["Au", "2n", 0.4018, 0.5, 0.3608]], "relaxed_in": "r²SCAN", "starting_structure": "a calculated one from the Alexandria database"}, "values": {"sites": {"Au": {"isomer_shift_mm_per_s": null, "quadrupole_splitting_mm_per_s": 3.36, "Vzz_1e21_V_per_m2": 30.5, "asymmetry": 0.49, "Vzz_axis": "along b"}}}, "ground_state": {"method": "r²SCAN", "program": "dft", "energy_above_hull_meV_per_atom": 6, "magnetic_order": "none"}, "notes_on_the_results": {"notes": ["The parameters are for atoms at rest. Velocities are for the γ ray of 77.3 keV. The splitting has the sign of eQVzz, for the ground level's tabulated quadrupole moment Q of +547 mb (Stone, IAEA, INDC(NDS)-0833, 2021).", "At Au the isomer shift comes out as +6.46 mm/s.", "By Löwdin's projections in the DFT code, Au's d orbitals hold 9.62 electrons, and dxy + dx²−y² − (dxz + dyz)/2 − dz² is +0.01, with z along the axis of Vzz. These counts move charge from anions to cations, so they compare only between sites with like neighbours, and to about 0.03 electron. A positive imbalance makes Vzz more positive, but uneven p orbitals, which aren't counted, often outweigh it.", "The isomer shift is against a source in Pt, from the density at the nucleus by a straight line that is fitted to the measured shifts of 12 sites. It misses those by nearly a fifth of their range, so the shift isn't given as a value."]}, "run_times": {"this_property": ["r²SCAN single point with electric field gradients (11 atoms, 756 k-points): 46 s on 16 vCPUs (Intel Xeon).", "r²SCAN single point with electric field gradients on a coarser k-mesh as a check (11 atoms, 360 k-points): 75 s on 4 vCPUs (Intel Xeon).", "r²SCAN single point (11 atoms, 360 k-points): 25 s on 16 vCPUs (AMD EPYC).", "Together these used 24 vCPU-minutes."]}}